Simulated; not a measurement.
{"formula": "YbCdSn", "space_group": "P-62m", "property": "band gap", "method": {"name": "HSE06, without phonons or spin–orbit coupling, but for the values that name the coupling", "program": "dft", "known_error": "In our tests HSE06 closed several narrow gaps, of up to 0.3 eV, and an optical one of 0.75 eV. A zero can also be false where the real crystal has a lower symmetry."}, "notes": ["The remaining notes are on the crystal's structure and ground state.", "r²SCAN binds trivalent Yb too weakly, by about 0.6 eV for each Yb atom beyond its usual error, and divalent YbCl₂ by 0.4, in our tests against measurement. It also puts Yb's filled 4f levels too high, which narrows the gap of a compound of divalent Yb or closes it."], "caution": "The crystal's structure or ground state is in some doubt; see the notes after the results.", "structure": {"cell": {"a": 7.598, "c": 4.629}, "sites": [["Yb", "3f", 0.4238, 0, 0], ["Cd", "3g", 0.7497, 0, 0.5], ["Sn", "1a", 0, 0, 0], ["Sn", "2d", "1/3", "2/3", 0.5]], "relaxed_in": "r²SCAN", "starting_structure": "a calculated one from the Materials Project"}, "values": {"band_gap_eV": 0.0, "band_gap_with_spin_orbit_eV": 0.0}, "measured": ["Measured: band gap 0 eV (a metal, no gap)."], "ground_state": {"method": "r²SCAN", "program": "dft", "energy_above_hull_meV_per_atom": 0, "band_gap_eV": 0.0, "band_gap_with_spin_orbit_eV": 0.0, "magnetic_order": "none"}, "notes_on_the_results": {"notes": ["The valence and conduction bands overlap, by at least 0.13 eV.", "When HSE06 is made self-consistent with spin–orbit coupling, any gap is still under 0.05 eV.", "The remaining notes are on the crystal's structure and ground state.", "The ground state's bands, in r²SCAN, touch or overlap only slightly, and that functional can close a real gap.", "Spin–orbit coupling takes the ground state's density of states at the Fermi level from 0.17 to 0.51 per eV per atom. So large a change may come from a sharp peak, and is then unreliable."]}, "run_times": {"this_property": ["HSE06 single point with band energies (9 atoms, 96 k-points, bands at 9 k-points): 4.5 min on 16 vCPUs (AMD EPYC).", "HSE06+SOC single point with band energies (9 atoms, 96 k-points, bands at 2 k-points): 10 min on 32 vCPUs (AMD EPYC).", "Together these used 6.8 vCPU-hours."]}}